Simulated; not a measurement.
{"formula": "CoSb3", "space_group": "Im-3", "property": "the electronic and static permittivities, Born charges and optical vibrations at Γ", "method": {"name": "the dielectric response, starting from the crystal as relaxed in RPBE", "program": "our DFT code", "as_run": ["Our DFT code calculated the response to a field and the vibrations at Γ by perturbation theory in RPBE, for the relaxed crystal. The k-mesh may be coarse for the vibrations. It wasn't refined further, since a small error in their forces would change the static permittivity by under 4%."], "in_general": "Perturbation theory gives the electronic permittivity and, except in most magnets, the Born charges. Where it can't take the ground state's functional, another stands in. Harmonic vibrations give the ions' part. Against measurements, r²SCAN's electronic permittivity was typically 5% off (HSE06's 2%), at worst 31% high or 66% low, and the top frequency 3%. Across 120 crystals, r²SCAN's static permittivity was typically 4% off below 20, and 21% above. Our DFT code gives the electrons' response and force constants. A repeat uses VASP. Our own scripts take slopes where runs give only forces or Berry phases, impose symmetry and sum rules, find the modes, and apply Gonze and Lee's formulas.", "caveats": ["In our tests r²SCAN's ε∞ was 7% above measurement in GaAs, but 29% in Cu₂O, whose band edge has d states."]}, "notes": ["Our DFT code calculated the response to a field and the vibrations at Γ by perturbation theory in RPBE, for the relaxed crystal. The k-mesh may be coarse for the vibrations. It wasn't refined further, since a small error in their forces would change the static permittivity by under 4%."], "caution": "Some of these results are doubtful; see the notes after them.", "values": {"electronic_permittivity": null, "static_permittivity": null, "refractive_index": null, "birefringence": null, "lowest_optical_vibration_at_Γ_in_cm⁻¹": null, "highest_vibration_at_Γ_without_the_longitudinal_shift_in_cm⁻¹": null, "highest_vibration_at_Γ_with_the_longitudinal_shift_in_cm⁻¹": null}, "structure": {"cell": {"a": 9.187}, "sites": [["Co", "8c", 0.25, 0.25, 0.25], ["Sb", "24g", 0, 0.159, 0.334]], "relaxed_in": "RPBE", "starting_structure": "a measured one from the Crystallography Open Database"}, "notes_on_the_results": {"notes": ["This tool's values are printed only as calculated, and are too unsure to count as results. In RPBE the least direct gap is only 0.11 eV, which is under the limit that we set for relying on the response to a field. The response to a field didn't converge with the k-points. Our DFT code puts the error of ε∞ at 46.", "Electronic permittivity ε∞, with the ions held: 35.67. Well below the gap and above the vibrations, the mean gives a refractive index of 5.973. In RPBE, whose gaps are usually too narrow, the least direct gap is only 0.11 eV, so the index and the figures that follow from it may be too large. In our tests r²SCAN's ε∞ was 7% above measurement in GaAs, but 29% in Cu₂O, whose band edge has d states.", "Born charges in e, as means over directions: Co −6.30 (principal values −6.76, −6.76 and −5.38), Sb +2.10 (principal values +1.52, +1.86 and +2.92).", "Static permittivity, with the ions free and the cell held: 45.5. Of the 9.84 that the ions add to the mean, 4.21 comes from the vibration at 225 cm⁻¹ (kinetic energy 87% Co and 13% Sb), 2.53 from that at 111 cm⁻¹ (90% Sb) and 1.71 from that at 249 cm⁻¹ (85% Co and 15% Sb). The lowest vibration that adds 0.1 or more is at 75 cm⁻¹ (98% Sb), and adds 0.14. The polar vibrations' mean frequency, weighted by what each adds and taken over inverse squares, is 162 cm⁻¹.", "Optical vibrations at Γ, without the longitudinal shift, run from 75 to 249 cm⁻¹, and number 45. The lowest one's kinetic energy is 98% Sb, and the highest one's 85% Co and 15% Sb. With the field that a long polar wave brings, the highest frequency in any direction is 260 cm⁻¹."], "on_the_method": {"caveats": ["This tool's values are printed only as calculated, and are too unsure to count as results.", "In RPBE, whose gaps are usually too narrow, the least direct gap is only 0.11 eV, so the index and the figures that follow from it may be too large."]}}, "run_times": {"this_calculation": ["Our DFT code, RPBE DFPT Γ-point phonons, permittivity and Born charges with their ground state (16 atoms, 5×5×5 k-mesh, 10×10×10 k-mesh for the field's response in a reduced basis): 16 min on 16 vCPUs (Intel Xeon).", "Our DFT code, RPBE DFPT permittivity and Born charges with their ground state (16 atoms, 8×8×8 k-mesh, 12×12×12 k-mesh for the field's response in a reduced basis): 4.0 min on 16 vCPUs (AMD EPYC).", "Together these used 5.3 vCPU-hours."]}}